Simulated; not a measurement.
{"material": "amorphous Si₉₁B₉ at 2.336 g/cm³", "nominal_atomic_percent": {"B": 9.0, "Si": 91.0}, "how_its_cells_were_made": "Learned potentials (NEPs) cooled 6 melts of about 100 atoms (starting temperature 2300 to 2800 K) at 6 to 340 K/ps, at the stated density. Of several coolings of each, the amorphous one of lowest energy was annealed by the learned potential PET-MAD. The amorphous ones were 6 from NEP89. VASP, in r²SCAN+rVV10 without spin, then relaxed each glass's atoms at 0 K. Springs hindered gas molecules from forming while it was hot. The density is an input. So fast a quench leaves far more dangling bonds than a real film has, and the composition may really crystallise or unmix.", "cell": "Number 6 of 6. One cell's values scatter about the glass's.", "atoms_in_the_cell": {"B": 8, "Si": 89}, "structure": {"method": "A learned potential's quench, last relaxed in r²SCAN+rVV10 by our DFT code.", "cubic_cell_side_angstrom": 12.25, "positions_angstrom": {"B": [[8.6, 4.5, 10.46], [11.07, 10.95, 6.73], [4.04, 9.06, 11.52], [4.19, 9.73, 0.78], [7.89, 5.62, 9.37], [10.64, 3.79, 8.53], [2.2, 4.53, 3.41], [7.38, 5.79, 3.28]], "Si": [[8.75, 0.53, 4.31], [8.98, 11.28, 6.43], [0.68, 7.98, 7.59], [0.39, 10.39, 10.3], [2.39, 1.39, 0.62], [7.0, 4.07, 4.27], [12.01, 12.01, 3.28], [1.35, 6.89, 9.5], [4.38, 6.51, 4.91], [11.94, 6.12, 10.99], [8.74, 5.27, 1.83], [6.9, 10.03, 5.86], [4.54, 7.73, 8.34], [10.48, 5.86, 4.87], [7.51, 2.96, 11.33], [0.19, 6.05, 6.29], [6.51, 6.36, 10.74], [3.34, 11.28, 7.66], [4.02, 0.82, 11.25], [3.97, 11.45, 3.71], [10.98, 8.71, 1.26], [2.85, 8.98, 7.34], [9.69, 8.82, 9.62], [8.58, 7.17, 4.32], [2.18, 5.46, 5.14], [5.39, 8.57, 1.97], [2.69, 10.3, 2.06], [2.21, 2.7, 7.77], [0.09, 3.99, 7.54], [3.95, 2.26, 2.09], [11.49, 1.98, 2.85], [7.65, 7.89, 6.37], [10.24, 7.63, 11.53], [11.78, 2.32, 11.26], [1.26, 3.35, 0.21], [5.46, 6.3, 2.79], [10.63, 4.2, 10.48], [9.31, 5.03, 7.81], [0.32, 10.74, 5.15], [5.31, 11.46, 0.39], [3.52, 4.49, 6.92], [12.06, 2.14, 6.17], [7.56, 10.78, 12.14], [2.1, 8.65, 10.95], [0.47, 0.5, 9.78], [9.56, 11.81, 0.65], [6.23, 2.56, 8.56], [3.37, 5.81, 8.9], [8.8, 7.18, 8.31], [8.05, 1.43, 9.61], [7.6, 9.85, 10.01], [10.2, 2.31, 4.82], [7.53, 11.63, 8.52], [8.41, 1.48, 6.49], [3.12, 2.89, 4.13], [5.63, 11.53, 7.19], [5.31, 9.58, 4.13], [8.42, 2.98, 1.22], [3.8, 4.68, 2.13], [5.25, 2.79, 10.7], [5.6, 8.51, 10.25], [5.04, 3.36, 5.41], [1.96, 1.68, 5.67], [5.8, 6.58, 6.77], [11.52, 0.45, 7.71], [1.07, 11.78, 1.34], [7.28, 1.94, 3.07], [9.83, 11.21, 2.92], [10.35, 1.75, 0.8], [8.22, 6.79, 0.11], [9.2, 8.95, 2.82], [11.58, 10.68, 0.13], [4.51, 4.99, 10.76], [9.87, 1.96, 8.33], [5.46, 0.57, 2.38], [6.74, 4.77, 7.98], [2.73, 0.79, 9.21], [0.55, 3.89, 2.42], [1.42, 9.01, 3.69], [7.56, 8.81, 1.19], [2.82, 5.15, 0.09], [3.3, 8.57, 5.08], [2.47, 11.73, 5.54], [0.31, 7.39, 2.3], [8.93, 4.15, 5.59], [11.08, 5.5, 2.65], [1.34, 6.96, 0.25], [11.45, 9.67, 8.3], [5.99, 1.51, 6.51]]}}, "density": {"method": "It's an input.", "g_per_cm3": 2.34}, "pressure": {"method": "The static pressure at that density, in r²SCAN+rVV10 by our DFT code.", "known_error": "It was within 1.5 GPa of VASP's in 19 films. It depends on the quench, and isn't a prediction of a deposited film's stress.", "gpa": -0.4}, "thermal_conductivity": {"method": "Calculated by the harmonic theory of Allen and Feldman, in r²SCAN+rVV10 without spin, by our plane-wave PAW DFT code. That relaxed the cell's atoms again at its volume, to 0.003 eV/Å, and found its force constants by perturbation theory, at 500 eV and the k-point (¼, ¼, ¼). They were interpolated to 4×4×4 wavevectors. The long-ranged forces of the Born charges are left out in this cell, where the filled and empty levels at that k-point, which may be a defect's, lie within 0.5 eV, and the levels there are smeared by 0.05 eV. A mode's diffusivity sums its couplings to the others by the heat flux, and we gave that sum's delta function a Gaussian's standard deviation of 1.2 meV, which is four spacings of the lower half of the modes. The modes have Bose–Einstein statistics, and the structure is frozen at every temperature. Anharmonicity, the long free paths of sound waves, any electrons' heat and a film's interfaces are left out.", "known_error": "It failed its check, and can read far too low. For 17 films of silicon nitride, silicon and carbon at room temperature, it gave a median 0.7 of the measured value, and 0.4 to 1.0 for eight in ten. It told them apart no better than one constant does. Hydrogenated silicon came out at a third of the measured value, and a bulk diamond-like carbon at under a tenth. Three carbon films read 0.8 to 1.5 at room temperature, and 0.4 to 0.9 at 100 K.", "cautions": ["Some of these results are doubtful; see the notes after them."], "at_300_k_w_per_m_k": 0.764, "along_x_y_and_z_at_300_k_w_per_m_k": [0.873, 0.739, 0.679], "by_temperature_w_per_m_k": {"100 K": 0.456, "150 K": 0.603, "200 K": 0.685, "250 K": 0.734, "300 K": 0.764, "400 K": 0.797, "500 K": 0.813, "600 K": 0.822}, "notes_on_the_results": {"cautions": ["In this cell, halving or doubling the Gaussian changes the value at 300 K by 12%.", "In this cell, halving or doubling the Gaussian changes the value at 100 K by 18%."]}}, "run_times": ["r²SCAN+rVV10 relaxation, perturbation theory and Allen–Feldman sums in our DFT code (97 atoms): 628 s on 16 vCPUs (AMD EPYC)."]}